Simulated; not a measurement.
{"series": "Crystals of M(C9H10BN6)2 (C9H10BN6 is c1cnn([BH-](n2cccn2)n2cccn2)c1)", "what_changes": "the metal M, or the crystal's form", "about": "These values are gathered from the members' own records, and the series may have further members that aren't given here. A pair of members is compared in the methods that have both. The methods disagree on it if two put it in opposite orders, each by more than any stated margin, and it's otherwise too close to tell if one is within that margin. Signs are counted likewise. A percentage is null where the mean size is within the margin. Agreement between methods doesn't show that they're right.", "quantities": [{"quantity": "the static energy of sublimation, in kJ/mol", "methods_and_checks": ["Plane-wave PAW DFT in VASP 6.6.1, at 520 eV, without spin–orbit coupling. rev-vdW-DF2 relaxed the crystal, with its cell and in its starting symmetry unless a mode at Γ proved clearly unstable, and the free molecule. r²SCAN-D4, r²SCAN+rVV10 and, in all but the dearest crystals, PBE0-D4 are single points on those structures. The compound is taken to stay this crystal and to evaporate whole: melting, other crystal forms, the loss of a ligand and decomposition weren't calculated, so a value doesn't show that it can be sublimed. In a check against measurements, rev-vdW-DF2 met our marks for enthalpies and temperatures, but missed our mark for changes between like compounds. They're mostly halides, carbonyls, cyclopentadienyls and β-diketonates, with no amide or alkoxide. Some vibrations, single points and gases' shapes were redone after its first scores. On 69 measured crystals the enthalpy's mean error was 13% in rev-vdW-DF2, 13% in r²SCAN-D4, 19% in r²SCAN+rVV10 and 11% in PBE0-D4, with biases of +8%, +3%, +17% and +3%. Part of that is the measurements', as two of one compound differ by 13% on average, in the 39 that have several. In rev-vdW-DF2 the change between 92 like pairs was off by 14 kJ/mol (81% of its mean size), with the right sign in 40 of the 53 changes of 10 kJ/mol or more. On 29, the kelvins at which a measured pressure is reached were off by 8%, 12%, 8% and 12%, in that order of methods, and the pressures by a mean 1.0, 1.6, 1.0 and 1.7 powers of ten. For the 16 metal-organics, hypothetical packings included, log10 of the calculated pressure over the measured one averaged +1.2, +1.9, +0.1 and +2.4, and 9 M(acac)3's entropies of sublimation were 12 to 20% too high, which r²SCAN+rVV10's high enthalpies offset. Hypothetical packings were off by 24% in 25 enthalpies and 15% in 6 temperatures, in rev-vdW-DF2. The worst temperature, ZrBr4's, was off by -44%."], "members": [{"member": "Ca(C9H10BN6)2 in P2_1/c, hypothetical, packed as its analogue in COD 4338624", "rev-vdW-DF2": 156.3, "r²SCAN-D4": 152.8, "r²SCAN+rVV10": 167.2, "PBE0-D4": 155.0}, {"member": "Fe(C9H10BN6)2 in P2_1/c, COD 7053804", "rev-vdW-DF2": 139.0, "r²SCAN-D4": 135.2, "r²SCAN+rVV10": 149.4, "PBE0-D4": 135.7}, {"member": "Fe(C9H10BN6)2 in P4_2/ncm, COD 2231141", "rev-vdW-DF2": 140.1, "r²SCAN-D4": 138.3, "r²SCAN+rVV10": 151.9, "PBE0-D4": 138.0}, {"member": "Sr(C9H10BN6)2 in P2_1/c, COD 4338624", "rev-vdW-DF2": 160.3, "r²SCAN-D4": 155.9, "r²SCAN+rVV10": 170.8, "PBE0-D4": 157.9}], "agreement": {"margin": 2.0, "all methods": {"on_each_member's_sign": {"agree": 4, "disagree": 0}, "on_each_pair's_order": {"agree": 5, "disagree": 0, "too_close_to_tell": 1}}, "r²SCAN-D4 against rev-vdW-DF2": {"on_each_member's_sign": {"agree": 4, "disagree": 0}, "on_each_pair's_order": {"agree": 5, "disagree": 0, "too_close_to_tell": 1}, "mean_difference": -3.38, "mean_absolute_difference_as_percent_of_the_mean_size": 2.3, "mean_absolute_difference_in_changes_between_members_as_percent_of_their_mean_size": 10.1}, "r²SCAN+rVV10 against rev-vdW-DF2": {"on_each_member's_sign": {"agree": 4, "disagree": 0}, "on_each_pair's_order": {"agree": 5, "disagree": 0, "too_close_to_tell": 1}, "mean_difference": 10.9, "mean_absolute_difference_as_percent_of_the_mean_size": 7.3, "mean_absolute_difference_in_changes_between_members_as_percent_of_their_mean_size": 5.7}, "PBE0-D4 against rev-vdW-DF2": {"on_each_member's_sign": {"agree": 4, "disagree": 0}, "on_each_pair's_order": {"agree": 5, "disagree": 0, "too_close_to_tell": 1}, "mean_difference": -2.28, "mean_absolute_difference_as_percent_of_the_mean_size": 1.5, "mean_absolute_difference_in_changes_between_members_as_percent_of_their_mean_size": 7.9}}}, {"quantity": "the temperature at which the crystal's vapour pressure is 133 Pa, in K", "methods_and_checks": ["Plane-wave PAW DFT in VASP 6.6.1, at 520 eV, without spin–orbit coupling. rev-vdW-DF2 relaxed the crystal, with its cell and in its starting symmetry unless a mode at Γ proved clearly unstable, and the free molecule. r²SCAN-D4, r²SCAN+rVV10 and, in all but the dearest crystals, PBE0-D4 are single points on those structures. The compound is taken to stay this crystal and to evaporate whole: melting, other crystal forms, the loss of a ligand and decomposition weren't calculated, so a value doesn't show that it can be sublimed. Every method shares rev-vdW-DF2's harmonic vibrations. The crystal has no thermal expansion or disorder, which overstates the entropy of sublimation and the pressure. The gas is ideal, with one conformer and any mirror image. Above its melting point the real pressure is the liquid's, which is lower. In a check against measurements, rev-vdW-DF2 met our marks for enthalpies and temperatures, but missed our mark for changes between like compounds. They're mostly halides, carbonyls, cyclopentadienyls and β-diketonates, with no amide or alkoxide. Some vibrations, single points and gases' shapes were redone after its first scores. On 69 measured crystals the enthalpy's mean error was 13% in rev-vdW-DF2, 13% in r²SCAN-D4, 19% in r²SCAN+rVV10 and 11% in PBE0-D4, with biases of +8%, +3%, +17% and +3%. Part of that is the measurements', as two of one compound differ by 13% on average, in the 39 that have several. In rev-vdW-DF2 the change between 92 like pairs was off by 14 kJ/mol (81% of its mean size), with the right sign in 40 of the 53 changes of 10 kJ/mol or more. On 29, the kelvins at which a measured pressure is reached were off by 8%, 12%, 8% and 12%, in that order of methods, and the pressures by a mean 1.0, 1.6, 1.0 and 1.7 powers of ten. For the 16 metal-organics, hypothetical packings included, log10 of the calculated pressure over the measured one averaged +1.2, +1.9, +0.1 and +2.4, and 9 M(acac)3's entropies of sublimation were 12 to 20% too high, which r²SCAN+rVV10's high enthalpies offset. Hypothetical packings were off by 24% in 25 enthalpies and 15% in 6 temperatures, in rev-vdW-DF2. The worst temperature, ZrBr4's, was off by -44%."], "members": [{"member": "Ca(C9H10BN6)2 in P2_1/c, hypothetical, packed as its analogue in COD 4338624", "rev-vdW-DF2": 455.0, "r²SCAN-D4": 444.0, "r²SCAN+rVV10": 488.0, "PBE0-D4": 451.0}, {"member": "Fe(C9H10BN6)2 in P4_2/ncm, COD 2231141", "rev-vdW-DF2": 501.0, "r²SCAN-D4": 494.0, "r²SCAN+rVV10": 546.0, "PBE0-D4": 493.0}, {"member": "Sr(C9H10BN6)2 in P2_1/c, COD 4338624", "rev-vdW-DF2": 477.0, "r²SCAN-D4": 463.0, "r²SCAN+rVV10": 510.0, "PBE0-D4": 469.0}], "agreement": {"margin": 5.0, "all methods": {"on_each_member's_sign": {"agree": 3, "disagree": 0}, "on_each_pair's_order": {"agree": 3, "disagree": 0}}, "r²SCAN-D4 against rev-vdW-DF2": {"on_each_member's_sign": {"agree": 3, "disagree": 0}, "on_each_pair's_order": {"agree": 3, "disagree": 0}, "mean_difference": -10.7, "mean_absolute_difference_as_percent_of_the_mean_size": 2.2, "mean_absolute_difference_in_changes_between_members_as_percent_of_their_mean_size": 15.2}, "r²SCAN+rVV10 against rev-vdW-DF2": {"on_each_member's_sign": {"agree": 3, "disagree": 0}, "on_each_pair's_order": {"agree": 3, "disagree": 0}, "mean_difference": 37.0, "mean_absolute_difference_as_percent_of_the_mean_size": 7.7, "mean_absolute_difference_in_changes_between_members_as_percent_of_their_mean_size": 26.1}, "PBE0-D4 against rev-vdW-DF2": {"on_each_member's_sign": {"agree": 3, "disagree": 0}, "on_each_pair's_order": {"agree": 3, "disagree": 0}, "mean_difference": -6.67, "mean_absolute_difference_as_percent_of_the_mean_size": 1.4, "mean_absolute_difference_in_changes_between_members_as_percent_of_their_mean_size": 8.7}}}]}